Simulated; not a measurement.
{"formula": "Ca2OsIO6", "space_group": "C2/m", "property": "magnetic ordering temperature, exchange couplings and magnons", "method": {"name": "r²SCAN fit to collinear orders' energies, with a classical Monte Carlo", "program": "The DFT code and UppASD 6.0.2", "known_error": "On insulators in our tests, it came within a quarter of the measured ordering temperature for 8 of 17, and was mostly too high."}, "notes": ["These values belong to the calculated collinear order, which may well not be the real one, and another order would have others.", "The couplings are from the energies of collinear orders, with the relaxed crystal held. 20 runs were made, in cells of up to 40 atoms. The k-meshes have 36 to 75 points.", "The Curie–Weiss temperature is much rougher than an ordering temperature, and can have the wrong sign where couplings compete.", "A coupling's neighbours are the number of such pairs that an atom of its first site has, on average.", "With the same couplings, quantum spins S would have mean-field and Curie–Weiss temperatures (S + 1)/S times as large as these classical ones.", "The values leave out spin–orbit coupling.", "The remaining notes are on the crystal's structure and ground state.", "The magnetic orders were compared without spin–orbit coupling, which is strong on Os, and can change which is lowest.", "r²SCAN can choose the wrong magnetic order, or give one to a crystal that really has none."], "caution": "Some of these results are doubtful; see the notes after them.", "structure": {"cell": {"a": 7.173, "b": 8.837, "c": 5.359, "beta": 119.28}, "sites": [["Ca", "4g", 0, 0.2229, 0], ["Os", "2c", 0, 0, 0.5], ["I", "2d", 0, 0.5, 0.5], ["O", "4i", 0.1565, 0, 0.2896], ["O", "8j", 0.1778, 0.1493, 0.7437]], "relaxed_in": "r²SCAN", "starting_structure": "a calculated one from the Open Quantum Materials Database"}, "values": {"neel_temperature_K": null, "mean_field_temperature_K": null, "curie_weiss_temperature_K": -66, "model_keeps_the_order": null, "magnon_bandwidth_meV": null, "mean_spins_with_what_they_induce_μB": {"Os": 1.0}, "chief_couplings": [{"pair": "Os–Os", "distance_Å": 5.36, "neighbours": 2, "spins": "opposed", "J_meV": 1.6}, {"pair": "Os–Os", "distance_Å": 6.5, "neighbours": 4, "spins": "half opposed", "J_meV": -0.8}, {"pair": "Os–Os", "distance_Å": 6.52, "neighbours": 2, "spins": "parallel", "J_meV": 2.0}, {"pair": "Os–Os", "distance_Å": 7.17, "neighbours": 2, "spins": "opposed", "J_meV": -10.6}]}, "ground_state": {"method": "r²SCAN", "program": "dft", "energy_above_hull_meV_per_atom": 36, "magnetic_order": "antiferromagnetic"}, "notes_on_the_results": {"notes": ["They are fitted to E = −Σ J e·e over pairs of unit vectors, so a positive J favours parallel spins. There are 7 couplings, out to 8.9 Å, which take in those of longer bonds. Of the couplings, 3 are too small to tell from none, and taken as none. The fit misses the energies by 0.92 meV per spin, where those energies span 28 meV per spin. So large a misfit could hide weak couplings that matter, so the results are rough.", "All of one atom's couplings add up to: Os +21.9 meV. In such a sum each counts as positive where it favours this order. In the model, parallel spins lie 19 meV per spin above this order, with the structure held.", "Cooled in UppASD, the model ends in a spiral or canted state, 1.3 meV per spin below this order. That gain is 10.6% of the cooled state's energy. In that state the Os–Os pairs at 6.50 Å that are parallel in this order have a mean cosine of −0.97, and the Os–Os pairs at 6.52 Å that are parallel in this order have a mean cosine of +0.24. The gain is under twice what the fit misses its own energies by, so it doesn't show which state is really lower.", "In a classical Monte Carlo (UppASD) the cooled state orders at 42 K, against 94 K in mean field. Since that state isn't the collinear order that was calculated, neither of its temperatures is given as a value.", "The remaining notes are on the crystal's structure and ground state.", "The crystal's relaxation began in space group P-1 with 10 atoms in the primitive cell, and ended within 0.03 Å of the higher symmetry of space group C2/m.", "Without a U, the gap in r²SCAN of a compound with moments on an open d shell can be several times too narrow."]}, "run_times": {"this_property": ["r²SCAN single point, 20 runs (spin-polarised): from 6 s (20 atoms, 75 k-points) to 71 s (40 atoms, 36 k-points) on 16 vCPUs, summing to 10 min.", "UppASD, classical Heisenberg Monte Carlo temperature scan with the model's ground state (2 spins and 10 couplings per cell, supercells of some thousands of spins): 57 s on 16 vCPUs (AMD EPYC).", "Together these used 2.9 vCPU-hours."]}}